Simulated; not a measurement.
{"formula": "CsCdTiCl6", "space_group": "C2", "property": "effective masses", "method": {"name": "r²SCAN+U+rVV10 without spin–orbit coupling or phonons, as the bare bands' conductivity masses, averaged over each edge's carriers at 300 K", "program": "The DFT code and BoltzTraP2 26.3.1"}, "notes": ["A carrier's mass is the harmonic mean over directions.", "The distance to the next band is the least at one k-point, among the states within 0.1 eV of the edge.", "The masses are averaged over magnetic domains.", "The moments are held in their order, which a real crystal may have lost at 300 K. Another order, even of nearly the same energy, can halve or double a heavy mass.", "Values are capped at 50 mₑ. A heavier mass is only rough, and the interpolation's noise can make it far too light.", "These masses can depend strongly on the U, and with the same U two codes differed by a quarter in one of our tests. Real carriers in such a crystal may hop as small polarons, which are left out.", "The remaining notes are on the crystal's structure and ground state.", "In our tests on five chlorides and bromides, the gap in r²SCAN with a U was up to 1.5 eV too narrow.", "r²SCAN+U+rVV10 can choose the wrong magnetic order, or give one to a crystal that really has none.", "A U can give moments to a compound with one d electron that really has none, as it does the metal SrVO₃, and VO₂, whose ions really pair.", "With a U, an order of the d orbitals can distort a crystal far more than it really does."], "caution": "Some of these results are doubtful; see the notes after them.", "values": {"electron_mass_mₑ": "over 50", "electron_masses_by_direction_mₑ": {"at 6° from [101]": "over 50", "along b": "over 50", "at 2° from [10−1]": "over 50"}, "electron_density_of_states_mass_mₑ": 19, "effective_density_of_conduction_states_at_300_K_per_cm3": 2e+21, "distance_to_the_next_conduction_band_of_its_spin_eV": 0.08, "hole_mass_mₑ": "over 50", "hole_masses_by_direction_mₑ": {"at 2° from a": "over 50", "along b": "over 50", "at 2° from the normal to the ab plane": "over 50"}, "hole_density_of_states_mass_mₑ": 21, "effective_density_of_valence_states_at_300_K_per_cm3": 2.5e+21, "distance_to_the_next_valence_band_of_its_spin_eV": 1.53}, "structure": {"cell": {"a": 6.637, "b": 11.388, "c": 7.641, "beta": 90.55}, "sites": [["Cs", "2a", 0, 0, 0], ["Cd", "2b", 0, 0.3288, 0.5], ["Ti", "2b", 0, 0.6671, 0.5], ["Cl", "4c", 0.1323, 0.5092, 0.684], ["Cl", "4c", 0.1704, 0.81, 0.6857], ["Cl", "4c", 0.2052, 0.1819, 0.6922]], "relaxed_in": "r²SCAN+U+rVV10 (U = 1.4 eV on Ti)", "starting_structure": "a calculated one from the Alexandria database"}, "ground_state": {"method": "r²SCAN+U+rVV10", "program": "dft", "energy_above_hull_meV_per_atom": 47, "magnetic_order": "antiferromagnetic", "kind_of_order_is_decided_in_this_method": false}, "notes_on_the_results": {"notes": ["Electrons: 64 mₑ at 6° from [101], 140 along b and 430 at 2° from [10−1], with a harmonic mean of 120. Their density-of-states mass, with all bands and valleys, is 18.7 mₑ. At the edge's own wavevector, the next band of its spin lies 0.10 eV higher. Among the states within 0.1 eV of the edge, that vertical distance falls to about 0.08 eV.", "Holes: 120 mₑ at 2° from a, 140 along b and 1600 at 2° from the normal to the ab plane, with a harmonic mean of 190. Their density-of-states mass, with all bands and valleys, is 21.5 mₑ. At the edge's own wavevector, the next band of its spin lies 1.56 eV lower. Among the states within 0.1 eV of the edge, that vertical distance falls to about 1.53 eV.", "The magnetic cell is twice as large as the crystal's primitive cell. That folds the bands, so the next band can be the same one, brought from another wavevector.", "The remaining notes are on the crystal's structure and ground state.", "The crystal's relaxation began in space group P312 with 9 atoms in the primitive cell, and didn't keep that symmetry.", "The magnetic order is undecided, since the lowest states are too close to rank with confidence.", "The gap depends on the order: in r²SCAN+U+rVV10 and on the same k-points, another state, with a net moment of 1.0 μB per formula unit, has a gap that is 0.12 eV narrower."], "on_the_method": {"known_error": "We have no test on magnets or on bands as narrow as its electrons' and holes', whose masses depend strongly on the functional and the U, and whose real carriers often hop as small polarons."}}, "run_times": {"this_property": ["r²SCAN+U+rVV10 single point with band energies, 5 runs (18 atoms, 72 k-points, spin-polarised): from 35 s (bands at 1 k-point) to 4.0 min (bands at 320 k-points) on 16 vCPUs, summing to 10 min.", "BoltzTraP2, band interpolation and Boltzmann transport (18 atoms, 6 bands, 52 irreducible k-points): 3 s on 4 vCPUs (Intel Xeon).", "Together these used 2.7 vCPU-hours."]}}